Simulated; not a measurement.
{"formula": "Hf4N3", "space_group": "C2/m", "property": "relaxed structure and formation energy", "method": {"name": "r²SCAN", "program": "dft", "known_error": "On compounds other than oxides and halides in our tests, it missed measured formation enthalpies by 0.06 eV per atom and volumes by 1.6% on average. Its competing phases and elements may have used one too. Put on one zero, their energies agreed within 0.13 meV per atom in nine of ten, but about one magnetic run in fifty ended in another state."}, "notes": ["A learned potential took the relaxation's first steps, and DFT finished it. No distortion of lower symmetry was looked for, except any that an order of spins or orbitals brings, so the crystal may be unstable against one.", "The values with spin–orbit coupling rest on a further run, with no atom moved. All the others leave it out.", "The hull is built from a list of measured and predicted phases of these elements, in the same method. Most of those were relaxed by a learned potential and then loosely by DFT, which in a few left the potential's cell as it was.", "In our tests the cohesive energies of 22 transition metals missed by 0.4 eV per atom on average, and a compound carries its elements' errors in proportion.", "The states at the Fermi level are averaged over about 0.1 eV.", "A label such as Hf1 counts that element's sites, in the structure's order.", "The formation energy is relative to hcp Hf and N₂ molecules."], "structure": {"cell": {"a": 11.876, "b": 3.177, "c": 5.552, "beta": 117.69}, "sites": [["Hf", "4i", 0.1255, 0, 0.4526], ["Hf", "4i", 0.374, 0, 0.034], ["N", "2a", 0, 0, 0], ["N", "4i", 0.2589, 0, 0.2572]], "relaxed_in": "r²SCAN", "before_relaxation": {"source": "a calculated one from the Alexandria database", "space_group": "C2/m", "cell": {"a": 11.909, "b": 3.19, "c": 5.566, "beta": 117.7}, "sites": [["Hf", "4i", 0.1263, 0, 0.4532], ["Hf", "4i", 0.3736, 0, 0.0328], ["N", "2a", 0, 0, 0], ["N", "4i", 0.2591, 0, 0.2576]]}}, "values": {"formation_energy_eV_per_atom": -1.634, "energy_above_hull_meV_per_atom": 63, "cohesive_energy_eV_per_atom": 7.32, "band_gap_eV": 0.0, "states_at_fermi_level_per_eV_per_atom": 0.38, "unenhanced_sommerfeld_coefficient_mJ_per_K2_per_mol_of_atoms": 0.89, "density_g_per_cm3": 13.54, "volume_Å3_per_atom": 13.25, "magnetic_order": "none", "formation_energy_with_spin_orbit_eV_per_atom": -1.634, "band_gap_with_spin_orbit_eV": 0.0, "states_at_fermi_level_with_spin_orbit_per_eV_per_atom": 0.38, "dimensions_of_bonding": 3, "is_polar": false, "nearest_neighbours_Å": {"Hf–N": 2.22}, "neighbours": {"Hf1": "4 N (2 at 2.22, 1 at 2.25 and 1 at 2.30 Å) and 12 Hf at 3.14 to 3.26 Å", "Hf2": "5 N (1 at 2.23, 2 at 2.25 and 2 at 2.29 Å) and 12 Hf at 3.14 to 3.26 Å", "N1": "6 Hf at 2.25 Å", "N2": "6 Hf at 2.22 to 2.30 Å"}, "lowest_mixture_of_other_formulas": [{"formula": "Hf3N2", "space_group": "R-3m", "share_of_atoms": 0.714, "formation_energy_eV_per_atom": -1.608, "structure_is_from": "the Materials Project"}, {"formula": "HfN", "space_group": "P6_3/mmc", "share_of_atoms": 0.286, "formation_energy_eV_per_atom": -1.918, "structure_is_from": "OQMD"}], "energy_above_that_mixture_meV_per_atom": 63}, "notes_on_the_results": {"notes": ["Through its 4 N, Hf1 shares edges with 5 Hf, and corners with 10 Hf (Hf–N–Hf 91 to 180°). Through its 5 N, Hf2 shares edges with 8 Hf, and corners with 9 Hf (Hf–N–Hf 92 to 180°).", "Another structure of this formula, one from the Materials Project in space group R3m, lies 10 meV per atom below the crystal. That structure has a formation energy of −1.644 eV per atom and 13.2 Å³ per atom, and is listed with 7 atoms in its primitive cell. On its own mesh of k-points, that structure's gap is zero in r²SCAN (a full calculation may find another magnetic order, and a gap that differs by about 1 eV).", "The HfN in the mixture lies 39 meV per atom below a measured form, which is in space group Fm-3m (COD 1539063).", "No lower state came from starting with parallel spins."]}, "run_times": {"relaxation_and_ground_state": ["The learned potential PET-MAD, first guess at the structure, which DFT may not use (7 atoms): 17 s on 4 vCPUs (AMD EPYC).", "r²SCAN single point, 4 runs (7 atoms): from 12 s (384 k-points, light settings) to 22 s (384 k-points, spin-polarised, light settings) on 4 vCPUs (AMD EPYC), summing to 62 s.", "r²SCAN single point (7 atoms, 1,024 k-points): 11 s on 16 vCPUs (AMD EPYC).", "r²SCAN relaxation, 2 runs (7 atoms): 12 s (432 k-points, 6 steps) and 28 s (1,024 k-points, 5 steps) on 16 vCPUs (AMD EPYC).", "r²SCAN single point with band energies (7 atoms, 480 k-points, bands at 614 k-points): 20 s on 16 vCPUs (AMD EPYC).", "r²SCAN single point with density of states (7 atoms, 225 k-points, 1,800-point k-mesh for the density of states): 9 s on 16 vCPUs (AMD EPYC).", "r²SCAN+SOC single point with density of states (7 atoms, 225 k-points, 1,800-point k-mesh for the density of states): 29 s on 16 vCPUs (AMD EPYC).", "Together these used 34 vCPU-minutes."]}}